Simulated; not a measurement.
{"formula": "BaCa4Mg", "space_group": "P4/mmm", "property": "optical response and colour of a metal", "method": {"name": "r²SCAN", "program": "dft", "known_error": "In our tests on 21 metals, its reflectance near 633 nm missed the measured one by 4 percentage points in the median, but by 19 to 28 in copper, TiN and AuAl₂, and in an earlier test by 38 in VN."}, "notes": ["The spectrum is that of independent particles, without local fields or spin–orbit coupling. The free electrons' damping isn't calculated, but taken as 0.1 eV. The transitions between bands are smeared by 0.1 eV, and their lifetimes, which would smooth peaks and dips, are left out.", "A reflectance is a flat surface's at normal incidence, and the colour is that of its mirror reflection in daylight. They and ε are means over polarisations. The film is free-standing and has that mean ε, and the sunlight is AM1.5G. The sphere is far smaller than the wavelength, and a value for a range is a mean over photon energy.", "These are the figures of the magnetic order that is given, and can change much with that order. The plasma energy and colour can be far off if the moments are false.", "The lowest plasmon is taken as the first energy at which ε₁ rises through zero with an ε₂ under 2, or under 5 if that zero is sharp. The strongest peak of energy loss can lie far higher. Over 8 eV ε₁ often grazes zero, so the plasmon can be many eV wide, and another zero could have counted. Its energy hasn't been tested against measurement."], "caution": "The crystal's structure or ground state is in some doubt; see the notes after the results.", "values": {"unscreened_plasma_energy_of_free_electrons_eV": 3.04, "least_unscreened_plasma_energy_over_polarisations_eV": 1.83, "polarisation_of_plasmon_and_onset": "across c", "lowest_plasmon_eV": 8.23, "interband_onset_eV": null, "reflectance_percent": {"450 nm": 56, "550 nm": 63, "633 nm": 69, "650 nm": 69}, "permittivity_at_633_nm": {"ε1": -8.2, "ε2": 6.3}, "interband_ε2": {"0.5 eV": 54, "0.75 eV": 41, "1 eV": 26, "1.25 eV": 18, "1.5 eV": 11, "2 eV": 5.7, "3 eV": 3.3, "5 eV": 3.0}, "plasmonic_quality_−ε1/ε2_at_633_nm": 1.3, "colour_CIELAB": {"L*": 83, "a*": 5, "b*": 7, "C*": 8}, "sunlight_absorbed_by_an_opaque_piece_percent": 33, "daylight_through_a_10_nm_film_percent": 57, "width_of_hyperbolic_range_eV": 0.0, "absorption_of_a_small_sphere_in_water_um2_per_um3": {"400 to 700 nm": 55, "700 to 1350 nm": 6.9}, "mean_interband_ε2_from_800_to_2500_nm": 28}, "structure": {"cell": {"a": 4.017, "c": 15.931}, "sites": [["Ba", "1a", 0, 0, 0], ["Ca", "2g", 0, 0, 0.3783], ["Ca", "2h", 0.5, 0.5, 0.2042], ["Mg", "1d", 0.5, 0.5, 0.5]], "relaxed_in": "r²SCAN", "starting_structure": "a calculated one from the Alexandria database"}, "ground_state": {"method": "r²SCAN", "program": "dft", "energy_above_hull_meV_per_atom": 29, "magnetic_order": "ferrimagnetic", "kind_of_order_is_decided_in_this_method": false}, "notes_on_the_results": {"notes": ["The free electrons' plasma energy is 3.04 eV (3.5 across c and 1.8 along c). The plasmon is given for light polarised across c, where the crystal conducts best. That polarisation's ε₁ first rises through zero at 4.54 eV, but with an ε₂ of 2.1 that is too damped to count as a plasmon. With such a loss a zero counts only if its width is under a fifth of its energy, and this one's width is 3.27 eV. The lowest zero that is sharp, or has little loss, is the plasmon at 8.23 eV. By axis, the lowest plasmons are: none under 8 eV (a zero at 4.54 eV is too damped) across c and 4.30 eV (a zero at 0.10 eV is too damped) along c.", "Up to 8 eV, the mean ε₂ of the transitions between bands has a local peak of 3.2 at 5.3 eV. For light polarised across c, the ε₂ of the transitions between bands is already over 1 at 0.3 eV, the lowest energy that is looked at, so no onset is given. A clear window, in which it stays under 1 just above the plasmon, is looked for only where the plasmon lies under 5 eV.", "Between 0.5 and 5 eV, a small sphere of it in water absorbs with its most prominent peak at 3.38 eV, where its cross-section for each volume is 119 μm² per μm³ and ε is −2.4 + 2.3i for the polarisation that absorbs most. The sphere's plasmon needs ε₁ near −3.5 and a small ε₂.", "From 4.93 eV to 5.32 eV, ε₁ is negative for one polarisation and positive for another, and that is the widest of several such stretches. But to count as hyperbolic it has to be larger in size than ε₂ in both, and no such range is 0.05 eV wide. Within that stretch it comes nearest at 5.08 eV, where ε is −0.48 + 3.1i across c and 0.46 + 2.9i along c.", "The remaining notes are on the crystal's structure and ground state.", "The magnetic order is undecided, since the lowest states are too close to rank with confidence. DFT often gives a metal weak moments that the real one lacks, so this one's may not be real."]}, "run_times": {"this_property": ["r²SCAN single point with independent-particle optics (6 atoms, 324 k-points, 162-point k-mesh for the optics, 123 bands, k·p interpolation between the k-points, spin-polarised): 2.8 min on 4 vCPUs (AMD EPYC)."]}}